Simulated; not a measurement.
{"formula": "ZrFeCoSn", "space_group": "F-43m", "property": "Bader charges", "method": {"name": "r²SCAN, with Bader's analysis of the density", "program": "our DFT code", "known_error": "In our tests on over 100 crystals, our DFT code's and VASP's mean charges of an element differed by 0.01 e in the median, and by about 0.3 e at most, in perchlorates, where our DFT code's match a calculation with all the electrons."}, "notes": ["A Bader charge is not an oxidation state: in a salt it's usually smaller, and in an alloy it also counts how the atoms share the space.", "Our own script averages the atoms' charges, and gives any maximum of the density on a bond between two like atoms of a non-metal or metalloid to those atoms.", "Electrons between the atoms, as in an electride, count as an atom's unless the density has a maximum there.", "The values leave out spin–orbit coupling.", "The remaining notes are on the crystal's structure and ground state.", "r²SCAN puts the magnetic metals Cr, Fe and Co too low in energy beside many of their compounds, so one that has been made can seem unstable, most of all where that element is among its competing phases.", "r²SCAN can give a metal moments that are too large, or that the real one lacks, and can choose the wrong order."], "caution": "The crystal's structure or ground state is in some doubt; see the notes after the results.", "structure": {"cell": {"a": 6.298}, "sites": [["Zr", "4a", 0, 0, 0], ["Fe", "4c", 0.25, 0.25, 0.25], ["Co", "4d", 0.75, 0.75, 0.75], ["Sn", "4b", 0.5, 0.5, 0.5]], "relaxed_in": "r²SCAN", "starting_structure": "a calculated one from the Open Quantum Materials Database"}, "values": {"mean_charges_e": {"Zr": 1.35, "Fe": -0.51, "Co": -0.59, "Sn": -0.26}, "mean_basin_volumes_Å3": {"Zr": 13.7, "Fe": 14.7, "Co": 14.7, "Sn": 19.4}}, "ground_state": {"method": "r²SCAN", "program": "our DFT code", "energy_above_hull_meV_per_atom": 169, "magnetic_order": "antiferromagnetic"}, "notes_on_the_results": {"notes": ["The remaining notes are on the crystal's structure and ground state.", "In its magnetic order, a distortion strains the crystal by up to 2.0%, which is averaged out in the structure that is given."]}, "run_times": {"this_property": ["Our DFT code, r²SCAN single point with Bader charges (8 atoms, 720 k-points, spin-polarised): 95 s on 4 vCPUs (Intel Xeon)."]}}